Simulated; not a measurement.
{"formula": "Ti5Si", "space_group": "R32", "property": "surface energy and work function", "of": {"face": "(1 0 -1 1)", "terminations": ["half a plane of Ti, with Ti at 0.63 Å and Ti at 1.25 Å beneath it as cut", "half a plane of Ti, with Ti at 1.02 Å and Si at 1.45 Å beneath it as cut"]}, "method": {"name": "r²SCAN on a slab", "program": "dft", "known_error": "In our r²SCAN tests, work functions were 0.2 eV too low on average and up to 0.7 (37 faces of 16 crystals), and five elements' mean surface energies within 21% of measurement; compounds' are untested."}, "notes": ["The surface stress is rough: in our test on one face of a metal, it went from 0.8 to 1.9 N/m with the mesh and the thickness.", "The cut leaves half of one plane on each side, and a face that ends in a whole plane can have very different values.", "The cut breaks 40.6 Ti–Ti (2.67 to 3.45 Å) and 14.9 Ti–Si (2.70 to 2.91 Å) bonds per nm², for the two new faces together.", "The slab's two sides differ, so its energy and stress are their means, and any pair of numbers is in the order of the terminations.", "The slab is bare and stoichiometric. A learned potential (PET-OMat) chose its cut and starting positions, from which r²SCAN relaxed it, with its middle held. A reconstruction may have been missed, and no other thickness was tried."], "structure": {"cell": {"a": 5.033, "c": 13.266}, "sites": [["Ti", "6c", 0, 0, 0.1511], ["Ti", "9d", 0.6038, 0, 0], ["Si", "3b", 0, 0, 0.5]], "relaxed_in": "r²SCAN", "starting_structure": "a calculated one from the Materials Project", "slab": {"atoms": 48, "thickness_A": 16.6, "surface_cell": {"a": 5.03, "b": 9.31, "gamma": 90.0}}}, "values": {"mean_surface_energy_J_per_m2": 2.27, "work_function_eV": [3.48, 3.25], "mean_tensile_surface_stress_averaged_over_directions_N_per_m": 2.3, "outer_atoms_move_out_from_slab_middle_A": [{"Ti": -0.3}, {"Ti": -0.34}]}, "ground_state": {"method": "r²SCAN", "program": "dft", "energy_above_hull_meV_per_atom": 53, "magnetic_order": "none"}, "notes_on_the_results": {"notes": ["Another cut of this face gives 2.22 J/m², as the mean of its two sides."]}, "run_times": {"this_property": ["The learned potential PET-OMat, first guess at the structure, which DFT may not use (6 atoms): 7 s on 4 vCPUs (Intel Xeon).", "The learned potential PET-OMat, screening and relaxations of candidate slabs, 4 runs (at most 112 atoms): from 46 s (1 face) to 2.2 min (12 faces) on 16 vCPUs, summing to 4.6 min.", "r²SCAN relaxation in a fixed cell, 5 runs (cell with vacuum): from 39 s (24 atoms, 64 k-points, 5 steps) to 2.9 min (48 atoms, 32 k-points, 6 steps) on 16 vCPUs (AMD EPYC), summing to 8.1 min.", "r²SCAN single point, 7 runs: from 25 s (24 atoms, 121 k-points, cell with vacuum) to 2.1 min (48 atoms, 66 k-points, cell with vacuum) on 16 vCPUs (AMD EPYC), summing to 8.2 min.", "r²SCAN single point, 3 runs (6 atoms): from 40 s (1,815 k-points) to 3.7 min (2,178 k-points) on 4 vCPUs (Intel Xeon), summing to 7.5 min.", "Together these used 6.1 vCPU-hours.", "These runs were for 5 cuts of its faces together."]}}